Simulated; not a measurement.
{"formula": "Pb2ZnCoO6", "space_group": "R3", "property": "band gap", "method": {"name": "HSE06, without phonons or spin–orbit coupling", "program": "dft", "known_error": "In our tests on 44 magnetic insulators of 3d metals, HSE06 missed the measured gap, mostly an edge of absorption, by 0.7 eV on average, and was usually too wide."}, "notes": ["Whether the gap is direct is judged in the zone of the magnetic cell, which is twice as large as the crystal's primitive cell and folds its bands.", "Spin–orbit coupling, which is left out, may narrow or close this gap.", "In our tests on 186 insulators with lead, it took 0.3 eV off the gap in the median, and up to 1.4.", "HSE06 can hold up moments and open a false gap in a compound that is really a metal, as many with one d electron or a mixed valence are.", "HSE06 with spin–orbit coupling isn't set up here for magnets.", "The remaining notes are on the crystal's structure and ground state.", "r²SCAN+U can choose the wrong magnetic order, or give one to a crystal that really has none."], "caution": "The crystal's structure or ground state is in some doubt; see the notes after the results.", "values": {"band_gap_eV": 0.33, "gap_type": "direct", "least_direct_gap_eV": 0.33, "band_gap_with_spin_orbit_eV": null, "sizes_of_the_largest_moments_within_atomic_spheres_μB": {"Co": 2.6}}, "structure": {"cell": {"a": 5.437, "c": 14.295}, "sites": [["Pb", "3a", 0, 0, 0], ["Pb", "3a", 0, 0, 0.4977], ["Zn", "3a", 0, 0, 0.2184], ["Co", "3a", 0, 0, 0.7138], ["O", "9b", -0.0247, 0.6228, 0.4424], ["O", "9b", 0.0447, 0.3603, 0.2763]], "relaxed_in": "r²SCAN+U (U = 2.3 eV on Co)", "starting_structure": "a calculated one from the Alexandria database"}, "ground_state": {"method": "r²SCAN+U", "program": "dft", "energy_above_hull_meV_per_atom": 58, "band_gap_eV": 0.0, "band_gap_with_spin_orbit_eV": 0.0, "magnetic_order": "antiferromagnetic", "kind_of_order_is_decided_in_this_method": false}, "notes_on_the_results": {"notes": ["The remaining notes are on the crystal's structure and ground state.", "The magnetic order is undecided, since the lowest states are too close to rank with confidence.", "The crystal comes out as a metal with its U, which suits insulators: a U favours moments, and an order of charges or orbitals that would open a gap can be missed.", "Spin–orbit coupling takes the ground state's density of states at the Fermi level from 0.03 to 0.10 per eV per atom."]}, "run_times": {"this_property": ["HSE06 single point with band energies, 4 runs (20 atoms, 64 k-points, spin-polarised): from 3.2 min (bands at 3 k-points) to 6.0 min (bands at 9 k-points) on 16 vCPUs (Intel Xeon), summing to 19 min.", "PBEsol+U single point, 2 runs (20 atoms, 12 k-points, spin-polarised): 16 to 18 s each on 4 vCPUs (Intel Xeon).", "PBEsol+U search for the lowest filling of the orbitals (20 atoms, 12 k-points, spin-polarised, light settings): 36 s on 4 vCPUs (Intel Xeon).", "Together these used 5.2 vCPU-hours."]}}